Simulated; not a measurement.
{"formula": "MgHg2S3", "space_group": "Imm2", "property": "electronic permittivity and Born charges", "method": {"name": "HSE06 perturbation theory, with the ions held, on the structure from r²SCAN+rVV10", "program": "dft", "known_error": "In our tests of HSE06 on 19 crystals without moments, the electronic permittivity was typically 2% from the measured one, and at worst 35% too low."}, "notes": ["Those differ slightly, which adds to the error of any difference between the runs, and can by itself fail a check.", "The indices and the reflectance, at normal incidence, hold well below the gap and above the vibrations, and the polarisability is by Clausius and Mossotti's relation. A single permittivity is a mean over directions, and the single index and the reflectance follow from the mean electronic permittivity. The principal indices are listed lowest first, and the birefringence is their spread.", "Tensors have x along a and y in the plane of a and b, and a Born tensor is that of the atom at its site's listed position, with a row for each direction of the field. An element's sites are numbered in the structure's order.", "The structure's stability wasn't tested in HSE06.", "The values leave out spin–orbit coupling.", "The remaining notes are on the crystal's structure and ground state.", "Without spin–orbit coupling, a narrow gap in r²SCAN+rVV10 of a compound of Sb, Te, Hg or Tl can be too wide as well as too narrow."], "caution": "Some of these results are doubtful; see the notes after them.", "structure": {"cell": {"a": 4.125, "b": 12.313, "c": 5.781}, "sites": [["Mg", "2a", 0, 0, 0], ["Hg", "4d", 0, 0.3348, 0.0057], ["S", "2b", 0, 0.5, 0.2739], ["S", "4d", 0, 0.161, 0.2455]], "relaxed_in": "r²SCAN+rVV10", "starting_structure": "a calculated one from the Alexandria database"}, "values": {"electronic_permittivity": 5.91, "refractive_index": 2.43, "principal_refractive_indices": [2.407, 2.421, 2.468], "birefringence": 0.061, "reflectance_below_the_gap": 0.174, "electronic_polarisability_Å3_per_formula_unit": 21.8, "electronic_permittivity_tensor": [[6.09, 0, 0], [0, 5.86, 0], [0, 0, 5.79]], "born_charges_e": [{"site": "Mg", "mean": 1.97, "tensor": [[1.81, 0, 0], [0, 1.99, 0], [0, 0, 2.1]]}, {"site": "Hg", "mean": 2.57, "tensor": [[2.7, 0, 0], [0, 2.55, 0.31], [0, -0.35, 2.47]]}, {"site": "S1", "mean": -2.27, "tensor": [[-2.01, 0, 0], [0, -2.46, 0], [0, 0, -2.35]]}, {"site": "S2", "mean": -2.42, "tensor": [[-2.6, 0, 0], [0, -2.31, 0.05], [0, 0, -2.35]]}]}, "ground_state": {"method": "r²SCAN+rVV10", "program": "dft", "energy_above_hull_meV_per_atom": 54, "magnetic_order": "none"}, "notes_on_the_results": {"notes": ["Where the gap without exact exchange is narrow or closed, as it is here, HSE06's electronic permittivity can be far off."]}, "run_times": {"this_property": ["HSE06 single point (6 atoms, 72 k-points): 16 s on 16 vCPUs (AMD EPYC).", "HSE06 DFPT permittivity and Born charges with their ground state (6 atoms, 72 k-points): 1.8 h on 16 vCPUs (AMD EPYC).", "HSE06 DFPT permittivity and Born charges with their ground state (6 atoms, 243 k-points, 1,008-point k-mesh for the field's response in a reduced basis, 1,792-point k-mesh for the sum of the electric susceptibility, 12-point k-mesh for the exact exchange in that response): 57 min on 32 vCPUs (Intel Xeon).", "r²SCAN DFPT permittivity and Born charges with their ground state (6 atoms, 72 k-points): 62 s on 4 vCPUs (AMD EPYC).", "r²SCAN DFPT permittivity and Born charges with their ground state (6 atoms, 144 k-points, 972-point k-mesh for the density and further k-points of its own for the field's response): 2.5 min on 4 vCPUs (Intel Xeon 6975P-C).", "Together these used 59 vCPU-hours."]}}